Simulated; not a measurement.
{"formula": "Sr2Au3Al4Sn", "space_group": "P-4m2", "property": "optical response and colour of a metal", "method": {"name": "r²SCAN", "program": "dft", "known_error": "In our tests on 21 metals, its reflectance near 633 nm missed the measured one by 4 percentage points in the median, but by 19 to 28 in copper, TiN and AuAl₂, and in an earlier test by 38 in VN."}, "notes": ["The spectrum is that of independent particles, without local fields or spin–orbit coupling. The free electrons' damping isn't calculated, but taken as 0.1 eV. The transitions between bands are smeared by 0.1 eV, and their lifetimes, which would smooth peaks and dips, are left out.", "A reflectance is a flat surface's at normal incidence, and the colour is that of its mirror reflection in daylight. They and ε are means over polarisations. The film is free-standing and has that mean ε, and the sunlight is AM1.5G. The sphere is far smaller than the wavelength, and a value for a range is a mean over photon energy. The dip is the lowest clear local minimum from 390 to 750 nm, and its place is only rough.", "r²SCAN puts the filled d bands of Au too high, so any transitions from them begin too low, in a true metal by some tenths of an eV.", "The lowest plasmon is taken as the first energy at which ε₁ rises through zero with an ε₂ under 2, or under 5 if that zero is sharp. The strongest peak of energy loss can lie far higher. Over 8 eV ε₁ often grazes zero, so the plasmon can be many eV wide, and another zero could have counted. Its energy hasn't been tested against measurement."], "structure": {"cell": {"a": 4.478, "c": 10.937}, "sites": [["Sr", "2g", 0, 0.5, 0.2563], ["Au", "1a", 0, 0, 0], ["Au", "2g", 0, 0.5, 0.6229], ["Al", "1c", 0.5, 0.5, 0.5], ["Al", "1d", 0, 0, 0.5], ["Al", "2g", 0, 0.5, 0.8537], ["Sn", "1b", 0.5, 0.5, 0]], "relaxed_in": "r²SCAN", "starting_structure": "a calculated one from the Alexandria database"}, "values": {"unscreened_plasma_energy_of_free_electrons_eV": 4.94, "least_unscreened_plasma_energy_over_polarisations_eV": 3.65, "polarisation_of_plasmon_and_onset": "across c", "lowest_plasmon_eV": 12.48, "interband_onset_eV": null, "reflectance_percent": {"450 nm": 51, "550 nm": 53, "633 nm": 60, "650 nm": 61}, "permittivity_at_633_nm": {"ε1": -7.4, "ε2": 17}, "dip_in_reflectance": {"wavelength_nm": 410, "reflectance_percent": 49}, "interband_ε2": {"0.5 eV": 75, "0.75 eV": 43, "1 eV": 29, "1.25 eV": 21, "1.5 eV": 16, "2 eV": 15, "3 eV": 11, "5 eV": 4.7}, "plasmonic_quality_−ε1/ε2_at_633_nm": 0.44, "colour_CIELAB": {"L*": 79, "a*": 3, "b*": 4, "C*": 5}, "sunlight_absorbed_by_an_opaque_piece_percent": 37, "daylight_through_a_10_nm_film_percent": 30, "width_of_hyperbolic_range_eV": 0.0, "absorption_of_a_small_sphere_in_water_um2_per_um3": {"400 to 700 nm": 20, "700 to 1350 nm": 6.1}, "mean_interband_ε2_from_800_to_2500_nm": 34}, "ground_state": {"method": "r²SCAN", "program": "dft", "energy_above_hull_meV_per_atom": 42, "magnetic_order": "none"}, "notes_on_the_results": {"notes": ["The free electrons' plasma energy is 4.94 eV (5.5 across c and 3.7 along c). The plasmon is given for light polarised across c, where the crystal conducts best. With the transitions between bands, the lowest plasmon lies at 12.48 eV, where that polarisation's ε₁ rises through zero and ε₂, with the free electrons' part, is 0.87.", "For light polarised across c, the ε₂ of the transitions between bands is already over 1 at 0.3 eV, the lowest energy that is looked at, so no onset is given. A clear window, in which it stays under 1 just above the plasmon, is looked for only where the plasmon lies under 5 eV.", "At 633 nm, by axis, ε is −9.5 + 19i across c and −3.1 + 13i along c. Depending on the polarisation, it reflects 64% across c and 52% along c, a contrast of 12 points.", "The absorption of a small sphere of it in water has no strong, clear peak between 0.5 and 5 eV, but rises to 109 μm² per μm³ by 5 eV. The sphere's plasmon needs ε₁ near −3.5 and a small ε₂.", "From 2.72 eV to 3.03 eV, ε₁ is negative for one polarisation and positive for another, and that is the widest of several such stretches. But to count as hyperbolic it has to be larger in size than ε₂ in both, and no such range is 0.05 eV wide. Within that stretch it comes nearest at 2.84 eV, where ε is −4.3 + 11i across c and 0.44 + 11i along c."]}, "run_times": {"this_property": ["r²SCAN single point with independent-particle optics (10 atoms, 294 k-points, 147-point k-mesh for the optics, 127 bands, k·p interpolation between the k-points): 89 s on 4 vCPUs (AMD EPYC)."]}}